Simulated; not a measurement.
{"formula": "CaInF3", "space_group": "R3m", "property": "infrared spectrum", "method": {"name": "r²SCAN, from the harmonic vibrations at Γ and the Born charges", "program": "dft", "known_error": "In our tests of r²SCAN on 200 measured infrared and Raman lines of 41 crystals, half of the frequencies were within 1.6% and nine in ten within 7%, soft ones worst, but no intensity was compared with a measurement."}, "notes": ["By symmetry, the optical modes are 3A1 + 4E, seen in both Raman and infrared spectra; and A2, seen in neither.", "Only a few kinds of bond are examined in naming a mode's motion, so it may also stretch others.", "The lines are at their harmonic, transverse frequencies. Stability away from Γ wasn't calculated. Intensities are areas, averaged over directions and for a mole of the formula as it's written. A relative one has the largest as 100, and is null where symmetry forbids the line. Brackets give the direction of the field that is absorbed. Only the main shares of the kinetic energy are given.", "The remaining notes are on the crystal's structure and ground state.", "The gap of a halide in r²SCAN is typically 25 to 35% too narrow, by our tests."], "caution": "Some of these results are doubtful; see the notes after them.", "values": {"infrared_active_lines": 7, "strongest_line_cm-1": 203, "its_intensity_km_per_mol": 461, "total_intensity_km_per_mol": 1558, "highest_polar_longitudinal_frequency_cm-1": 437, "lines": [{"frequency_cm-1": 100, "symmetry": "E (⊥ c)", "relative_intensity": 20, "raman_active": true, "kinetic_energy": "In 43%, F 39%, Ca 18%"}, {"frequency_cm-1": 124, "symmetry": "A2", "relative_intensity": null, "raman_active": false, "kinetic_energy": "F 100%"}, {"frequency_cm-1": 166, "symmetry": "A1 (∥ c)", "relative_intensity": 6, "raman_active": true, "kinetic_energy": "In 44%, Ca 33%, F 23%"}, {"frequency_cm-1": 171, "symmetry": "E (⊥ c)", "relative_intensity": 62, "raman_active": true, "kinetic_energy": "F 64%, Ca 36%"}, {"frequency_cm-1": 192, "symmetry": "E (⊥ c)", "relative_intensity": 40, "raman_active": true, "kinetic_energy": "F 98%"}, {"frequency_cm-1": 203, "symmetry": "A1 (∥ c)", "relative_intensity": 100, "raman_active": true, "kinetic_energy": "F 68%, Ca 30%"}, {"frequency_cm-1": 362, "symmetry": "E (⊥ c)", "relative_intensity": 93, "raman_active": true, "kinetic_energy": "F 73%, Ca 27%", "motion": "stretches Ca–F"}, {"frequency_cm-1": 370, "symmetry": "A1 (∥ c)", "relative_intensity": 17, "raman_active": true, "kinetic_energy": "F 82%, Ca 18%", "motion": "stretches Ca–F"}]}, "structure": {"cell": {"a": 6.429, "c": 7.362}, "sites": [["Ca", "3a", 0, 0, 0], ["In", "3a", 0, 0, 0.4591], ["F", "9b", 0.188, 0.812, 0.8898]], "relaxed_in": "r²SCAN", "starting_structure": "a calculated one from the Alexandria database"}, "ground_state": {"method": "r²SCAN", "program": "dft", "energy_above_hull_meV_per_atom": 104, "magnetic_order": "none"}, "notes_on_the_results": {"notes": ["The second strongest line, at 362 cm⁻¹, is 93% as strong as the strongest, so a small error could make them change places.", "The Born charges, as means over directions and each element's atoms, are 2.56 for Ca, 1.75 for In and −1.44 for F. A line's dipole needn't follow from the mean Born charges, since their principal values run from −1.88 to −1.14 for F."]}, "run_times": {"this_property": ["r²SCAN DFPT Γ-point phonons, permittivity and Born charges with their ground state (5 atoms, 108 k-points, further k-points of its own for the field's response): 50 s on 4 vCPUs (Intel Xeon)."]}}